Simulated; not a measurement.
{"formula": "MnPd2Zn", "space_group": "Pmmm", "property": "Bader charges", "method": {"name": "r²SCAN, with Bader's analysis of the density", "program": "our DFT code", "known_error": "In our tests on over 100 crystals, our DFT code's and VASP's mean charges of an element differed by 0.01 e in the median, and by about 0.3 e at most, in perchlorates, where our DFT code's match a calculation with all the electrons."}, "notes": ["A Bader charge is not an oxidation state: in a salt it's usually smaller, and in an alloy it also counts how the atoms share the space.", "Our own script averages the atoms' charges, and gives any maximum of the density on a bond between two like atoms of a non-metal or metalloid to those atoms.", "Electrons between the atoms, as in an electride, count as an atom's unless the density has a maximum there.", "The remaining notes are on the crystal's structure and ground state.", "r²SCAN can give a metal moments that are too large, or that the real one lacks, and can choose the wrong order."], "caution": "The crystal's structure or ground state is in some doubt; see the notes after the results.", "values": {"mean_charges_e": {"Mn": 0.84, "Pd": -0.63, "Zn": 0.41}, "mean_basin_volumes_Å3": {"Mn": 11.1, "Pd": 17.4, "Zn": 11.6}}, "structure": {"cell": {"a": 2.873, "b": 3.472, "c": 5.756}, "sites": [["Mn", "1a", 0, 0, 0], ["Pd", "2t", 0.5, 0.5, 0.2534], ["Zn", "1c", 0, 0, 0.5]], "relaxed_in": "r²SCAN", "starting_structure": "a calculated one from the Alexandria database"}, "ground_state": {"method": "r²SCAN", "program": "our DFT code", "energy_above_hull_meV_per_atom": 8, "magnetic_order": "antiferromagnetic"}, "notes_on_the_results": {"notes": ["The remaining notes are on the crystal's structure and ground state.", "The crystal's relaxation began in space group P4/mmm with 4 atoms in the primitive cell, and didn't keep that symmetry.", "Against the structure on which the magnetic orders were first compared, the lowest one's relaxation strains the crystal by up to 9.9%."]}, "run_times": {"this_property": ["Our DFT code, r²SCAN single point with Bader charges (8 atoms, 1,792 k-points, spin-polarised): 50 s on 16 vCPUs (AMD EPYC)."]}}